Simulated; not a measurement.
{"formula": "W2MoTe2Se4", "space_group": "P3m1", "property": "spin–orbit splittings at the band edges", "method": {"name": "r²SCAN with spin–orbit coupling", "program": "dft", "known_error": "In our tests on 11 semiconductors with no atom heavier than tellurium, r²SCAN's split-off energies were typically 5% under the measured ones (in Carrier and Wei, arXiv:cond-mat/0403409), while its gaps are usually too narrow, and its spin splittings have had only one test against measurement (Sakano et al., arXiv:1205.3005)."}, "notes": ["The bands, and so the gap, were made self-consistent with spin–orbit coupling, with no atom moved.", "The remaining notes are on the crystal's structure and ground state.", "The ground state's two gaps alone don't show whether spin–orbit coupling has inverted the bands.", "Without spin–orbit coupling, a narrow gap in r²SCAN+rVV10 of a compound of Sb, Te, Hg or Tl can be too wide as well as too narrow.", "With spin–orbit coupling a gap in r²SCAN+rVV10 is usually too narrow, unless the bands are inverted, so it needn't be nearer the real one than the gap without."], "caution": "Some of these results are doubtful; see the notes after them.", "values": {"r²SCAN_gap_without_the_coupling_eV": 0.5, "r²SCAN_gap_with_the_coupling_eV": 0.27, "valence_top_at": "H", "conduction_bottom_at": "H", "valence_spin_splitting_meV": 420, "conduction_spin_splitting_meV": 19}, "structure": {"cell": {"a": 3.376, "c": 20.891}, "sites": [["W", "1a", 0, 0, 0], ["W", "1b", "1/3", "2/3", 0.3297], ["Mo", "1a", 0, 0, 0.6406], ["Te", "1b", "1/3", "2/3", 0.0893], ["Te", "1b", "1/3", "2/3", 0.9107], ["Se", "1a", 0, 0, 0.2512], ["Se", "1a", 0, 0, 0.4081], ["Se", "1b", "1/3", "2/3", 0.5623], ["Se", "1b", "1/3", "2/3", 0.7188]], "relaxed_in": "r²SCAN+rVV10", "starting_structure": "a calculated one from the Alexandria database"}, "ground_state": {"method": "r²SCAN+rVV10", "program": "dft", "energy_above_hull_meV_per_atom": 66, "magnetic_order": "none"}, "notes_on_the_results": {"notes": ["In so narrow a gap the coupling may have inverted the bands, which this calculation doesn't check.", "Without the coupling, neither edge is a threefold level that lies clear of the other bands, so no split-off energy is given.", "Spins at the valence edge: the band's two branches lie 418 meV apart, with their spins along [0 0 1]. The edge is a valley away from the k-points at which time reversal makes them meet, so it has no linear coefficient. Of such points the band comes nearest to the edge at L, 332 meV lower, near which its branches part by 2αk, with α of 1.66 eV Å along [0 1 0] and next to nothing across it.", "Spins at the conduction edge: the band's two branches lie 19 meV apart, with their spins along [0 0 1]. The edge is a valley away from the k-points at which time reversal makes them meet, so it has no linear coefficient.", "The remaining notes are on the crystal's structure and ground state.", "Another structure of this formula, one from the Materials Project in space group P-6m2, lies 26 meV per atom below the crystal."]}, "run_times": {"this_property": ["r²SCAN single point, 2 runs (9 atoms): 8 s (98 k-points) and 10 s (242 k-points) on 4 vCPUs (AMD EPYC).", "r²SCAN single point with band energies, 2 runs (9 atoms, 144 k-points): 10 s (bands at 20 k-points) and 25 s (bands at 102 k-points) on 4 vCPUs (AMD EPYC).", "r²SCAN+SOC single point with band energies (9 atoms, 144 k-points, with a search for the band edges over many further k-points): 35 s on 16 vCPUs (AMD EPYC).", "Together these used 13 vCPU-minutes."]}}